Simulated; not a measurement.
{"fragment": "Al(CH3CH(CH2)CH3)2(Me-amd)", "formula": "AlC12H27N2", "abbreviations": {"CH3CH(CH2)CH3": "isobutyl, C4H9", "Me-amd": "N,N'-dimethylacetamidinate, C4H9N2"}, "face": "CoAl(110)", "about": "Part of a network of reactions for the thermal atomic layer deposition of CoAl on itself. The slab was cut from the crystal at rev-vdW-DF2's lattice (a = 2.839 Å), and is 6.2 Å thick, with its lowest 50% of atoms held and Al and Co outermost. It's the face that NiAl and RhAl have lowest in rev-vdW-DF2, and its surface energy is 5% above that of CoAl's own lowest, (210), at the middle of the film's range of chemical potentials. In rev-vdW-DF2's tests of this slab with Cl, CO and an adatom, a finer k-mesh than the energies' moved an energy of adsorption by up to 0.02 eV (0.8%), a wider cell (where the site was the same) by 0.006 eV (0.3%), and more held layers by 0.04 eV (1.9%), where the percentages are of those energies' mean size. The clean slab has no moment in rev-vdW-DF2, but r²SCAN+rVV10 has a magnetic state that is 41 meV an atom lower, which isn't used.", "method": "Plane-wave PAW DFT. rev-vdW-DF2 made the structures and vibrations, from starts that learned potentials proposed, and r²SCAN+rVV10, optB88-vdW and RPBE are single points on those structures. optB88-vdW is close kin to rev-vdW-DF2, so their agreement shows little, and RPBE has no dispersion, so it binds large fragments too weakly. A star marks what is adsorbed. Each fragment is alone in its cell on a clean face, where a film that grows is crowded and rough. Energies are electronic, with no zero-point energy unless they say so. The slab is Al56Co56, with its lowest 56 atoms held, in a cell of 1.60 nm² by 25 Å, with a dipole correction. Its k-mesh is 2×2 shifted for structures and 2×2 shifted for energies, which are extrapolated from a Gaussian smearing of 0.2 eV. Each energy had a search for lower electronic states. rev-vdW-DF2's also tested for a magnet, and the other methods have spin only where it found one. Free molecules and solids were relaxed in rev-vdW-DF2 too, in cells and meshes of their own, and each method has one cutoff for them and the slab. Atoms count as bonded within 1.22 times the sum of their covalent radii plus 0.1 Å, and hollows of different stacking aren't told apart. Wavenumbers are with the slab held still, so by the reduced mass the stretch of a bond to one of its atoms is too low, by up to about half where that atom is much the lighter.", "search": "The learned potential PET-MAD relaxed 112 starts, which were made by docking it at random sites. It then tried 96 changes to the lowest. Another learned potential relaxed 144 more starts. DFT relaxed 4 of the proposed structures.", "known_errors": ["Against 9 binding energies of H, O and small molecules on Ru, Rh and Ir, derived from measurements, the mean absolute error was 0.33 eV (29% of the mean size) in rev-vdW-DF2, 0.49 (43%) in r²SCAN+rVV10, 0.33 (29%) in optB88-vdW and 0.29 (25%) in RPBE. In rev-vdW-DF2, all of them were too strong. RPBE's error is mostly that of NH₃ and two alkanes, which it binds too weakly or not at all. In rev-vdW-DF2, 7 differences between them of over 0.2 eV (0.61 on average) were 25% off, and 100% had the right sign. So rev-vdW-DF2 missed our pass mark (0.2 eV and 25%, with differences under 50% off and 85% right in sign). Trends between faces are barely tested. No measured case had a halogen, a precursor or a large ligand, or was on Mo or a compound.", "In all 26 whole reactions that were checked against tabulated enthalpies (of metal halides, carbonyls and RuO₄), all four methods put the way from the gaseous precursor to the film too far uphill, by a mean 1.6 to 1.9 eV a molecule (47% to 57% of the mean size). Their spread doesn't show this error, and how it's shared among the steps is unknown.", "A random 75 early fragments were searched again, about three times as hard and from another seed. In rev-vdW-DF2 that found a state over 0.1 eV lower (3% of a mean formation energy) in 6 of them, by at most 0.8 eV. The larger ones among them had had about 50 to 65 starts on PET-MAD, where later ones have 112."], "first_starts_that_became_something_else_on_PET-MAD": {"Al(CH3CH(CH2)CH3)(Me-amd)* + CH3CH(CH2)CH3*": 5, "Al(CH3CH(CH2)CH3)2* + Me-amd*": 2, "Al(Me-amd)* + 2 CH3CH(CH2)CH3*": 1}, "adsorption_energy_eV": {"reaction": "Al(CH3CH(CH2)CH3)2(Me-amd)(g) → Al(CH3CH(CH2)CH3)2(Me-amd)*", "rev-vdW-DF2": -2.12, "r²SCAN+rVV10": -2.41, "optB88-vdW": -2.16, "RPBE": 0.6, "range": "3.01 eV, 165% of their mean size (0.29 eV without RPBE)", "signs": "differ, but only by RPBE's"}, "formation_energy_eV": {"reaction": "Al(solid) + 12 CH4(g) + 2 NH3(g) → Al(CH3CH(CH2)CH3)2(Me-amd)* + 13.5 H2(g)", "rev-vdW-DF2": 6.32, "r²SCAN+rVV10": 7.23, "optB88-vdW": 5.94, "RPBE": 11.43, "range": "5.49 eV, 71% of their mean size (1.29 eV without RPBE)", "signs": "agree"}, "desorption": {"about": "Whole, by detailed balance with an ideal gas, assuming that every collision sticks with no barrier, on 15 sites a nm². It may react sooner. The adsorbate's atoms vibrate harmonically on a rigid slab, with imaginary modes and those under 50 cm⁻¹ raised to that, which understates the entropy of what is loosely bound.", "°C": [200, 300, 400], "rev-vdW-DF2_zero_point_change_on_adsorbing_eV": -0.04, "free_energy_of_adsorption_at_10_Pa_eV": {"rev-vdW-DF2": [-0.46, -0.1, 0.25], "r²SCAN+rVV10": [-0.75, -0.39, -0.04], "optB88-vdW": [-0.49, -0.14, 0.22]}, "log10_rate_constant_per_s": {"rev-vdW-DF2": [-1.2, 2.8, 5.5], "r²SCAN+rVV10": [-4.3, 0.2, 3.3], "optB88-vdW": [-1.5, 2.5, 5.3], "range": [3.1, 2.6, 2.2]}, "unbound_at_this_structure_or_too_weakly_bound_for_a_rate_in": ["RPBE"]}, "in_rev-vdW-DF2": {"bonded": "Al to 1 Al and 1 Co; N to 1 Co; N to 1 Al", "bonds_to_the_slab_Å": {"Al1–Co(s)": [2.41], "Al1–Al(s)": [3.04], "N32–Co(s)": [2.01], "N38–Al(s)": [2.04]}, "own_bonds_Å": {"Al1–C2": 2.03, "C2–C5": 1.53, "C5–H6": 1.15, "C5–C7": 1.53, "C5–C11": 1.53, "Al1–C15": 2.03, "C15–C18": 1.54, "C18–C20": 1.53, "C18–C24": 1.53, "C28–N32": 1.46, "N32–C33": 1.33, "C33–C34": 1.51, "Al1–N38": 2.23, "C33–N38": 1.37, "N38–C39": 1.48}, "bader_charge_e": -0.27, "bader_charges_e": {"Al1": 2.08, "C2": -0.61, "C5": 0.06, "C7": 0.01, "C11": 0.02, "C15": -0.63, "C18": 0.08, "C20": 0.01, "C24": 0.02, "C28": 0.31, "N32": -1.15, "C33": 0.95, "C34": 0.01, "N38": -1.42, "C39": 0.29}, "work_function_eV": {"clean": 5.01, "with_it": 4.13}, "d_band_centre_of_the_bonded_atoms_when_clean_eV": -0.72, "largest_move_of_a_slab_atom_Å": 0.21, "wavenumbers_cm-1": "41 47 54 65 80 93 96 100 105 125 132 145 163 169 176 184 205 208 224 229 248 251 252 274 282 287 313 334 340 350 378 381 387 419 430 471 528 557 575 595 600 605 649 784 797 813 875 888 926 933 935 937 945 967 998 1007 1014 1034 1035 1043 1086 1093 1107 1112 1128 1130 1142 1151 1154 1182 1216 1243 1277 1301 1308 1314 1336 1340 1350 1356 1358 1382 1393 1398 1405 1413 1416 1419 1424 1425 1428 1436 1439 1440 1443 1443 1446 1461 1488 2335 2596 2775 2867 2874 2891 2898 2903 2914 2915 2919 2925 2940 2945 2946 2960 2972 2975 2979 2979 2984 2984 2985 2993 3012 3026 3077", "poses_and_their_eV_above_it_on_the_structures_mesh": [["Al to 1 Al and 1 Co; N to 1 Co; N to 1 Al", 0.0], ["Al to 1 Al and 1 Co; N to 1 Al; N to 1 Al and 1 Co", 0.01], ["Al to 1 Al and 1 Co; N to 1 Al; N to 1 Co", 0.04], ["Al to 1 Al and 2 Co; N to 1 Al; N to 1 Co", 0.08]], "structure_Å": "Al1 0.00 0.00 2.22; C2 0.82 1.63 3.12; H3 0.63 1.53 4.21; H4 0.34 2.58 2.81; C5 2.33 1.75 2.90; H6 2.51 1.74 1.76; C7 2.90 3.09 3.38; H8 2.34 3.94 2.95; H9 3.96 3.20 3.10; H10 2.82 3.16 4.47; C11 3.13 0.59 3.46; H12 2.83 -0.38 3.03; H13 2.99 0.52 4.55; H14 4.21 0.71 3.26; C15 0.07 -1.45 3.64; H16 0.90 -1.11 4.29; H17 -0.84 -1.25 4.25; C18 0.20 -2.96 3.41; H19 -0.31 -3.24 2.46; C20 1.67 -3.37 3.27; H21 2.17 -2.84 2.43; H22 1.77 -4.45 3.09; H23 2.23 -3.12 4.19; C24 -0.45 -3.78 4.53; H25 -1.52 -3.53 4.64; H26 -0.38 -4.86 4.32; H27 0.04 -3.58 5.49; C28 -3.55 -2.85 2.41; H29 -2.81 -3.65 2.57; H30 -4.33 -3.24 1.70; H31 -4.10 -2.68 3.35; N32 -2.92 -1.64 1.87; C33 -2.82 -0.59 2.67; C34 -3.44 -0.56 4.05; H35 -3.18 -1.46 4.62; H36 -3.09 0.30 4.62; H37 -4.54 -0.50 3.98; N38 -2.17 0.52 2.21; C39 -2.39 1.80 2.92; H40 -3.47 2.02 3.01; H41 -1.92 1.82 3.91; H42 -1.95 2.61 2.32; Al(s) -2.12 0.71 0.17; Co(s) 0.21 -0.10 -0.18; Co(s) -2.24 -1.81 -0.02"}, "doubts": ["Some of these results are doubtful; see the notes after them."], "notes_on_the_results": {"doubts": ["It had the program's warning on its electronic state: unconfirmed nonmagnetic state."]}, "run_times": ["a search for a fragment's poses with the learned potential PET-MAD (154 atoms): 1,377 s on 16 vCPUs (AMD EPYC).", "relaxations with a learned potential, and not DFT (154 atoms): 58 s on one shared H100.", "rev-vdW-DF2 relaxation of a slab, 5 runs (112 to 154 atoms): 90 to 696 s each on 16 vCPUs (AMD EPYC, Intel Xeon).", "rev-vdW-DF2 single point on a slab, with a search for lower electronic states, 4 runs (112 to 154 atoms): 39 to 1,856 s each on 16 vCPUs (AMD EPYC).", "r²SCAN+rVV10 single point on a slab, with a search for lower electronic states, 2 runs (112 to 154 atoms): 169 to 229 s each on 16 vCPUs (AMD EPYC).", "optB88-vdW single point on a slab, with a search for lower electronic states, 2 runs (112 to 154 atoms): 59 to 70 s each on 16 vCPUs (AMD EPYC, Intel Xeon).", "RPBE single point on a slab, with a search for lower electronic states, 2 runs (112 to 154 atoms): 37 to 71 s each on 16 vCPUs (AMD EPYC, Intel Xeon).", "rev-vdW-DF2 force constants of an adsorbate by finite differences in the DFT code, 7 runs (154 atoms): 806 to 2,665 s each on 16 vCPUs (AMD EPYC, Intel Xeon)."]}